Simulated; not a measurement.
{"formula": "ZnSbN", "space_group": "Cm", "property": "a calculation that gave no result", "of": {"calculation": "the vibrations' shifts with pressure"}, "method": {"name": "the vibrations' shifts with pressure, for the crystal as relaxed in r²SCAN+rVV10", "program": "dft"}, "caution": "Some of these results are doubtful; see the notes after them.", "structure": {"cell": {"a": 7.867, "b": 3.276, "c": 11.112, "beta": 102.21}, "sites": [["Zn", "2a", 0, 0, 0], ["Zn", "2a", 0.3201, 0, 0.1228], ["Sb", "2a", 0.0753, 0, 0.2567], ["Sb", "2a", 0.2448, 0, 0.866], ["N", "2a", 0.3814, 0, 0.5637], ["N", "2a", 0.5163, 0, 0.5523]], "relaxed_in": "r²SCAN+rVV10", "starting_structure": "a calculated one from the Alexandria database"}, "ground_state": {"method": "r²SCAN+rVV10", "program": "dft", "energy_above_hull_meV_per_atom": 110, "magnetic_order": "none"}, "notes_on_the_results": {"notes": ["No shifts with pressure are given, since the cell's shape doesn't follow smoothly.", "The remaining notes are on the crystal's structure and ground state.", "The crystal's relaxation moved far from the starting structure."]}, "run_times": {"this_calculation": ["r²SCAN+rVV10 relaxation in a fixed cell, 9 runs (6 atoms, 768 k-points): from 23 s (4 steps) to 1.7 min (6 steps) on 16 vCPUs, summing to 8.3 min."]}}